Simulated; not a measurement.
{"formula": "MgIn8Sn2", "space_group": "P4/mmm", "property": "optical response and colour of a metal", "method": {"name": "r²SCAN", "program": "dft", "known_error": "In our tests on 21 metals, its reflectance near 633 nm missed the measured one by 4 percentage points in the median, but by 19 to 28 in copper, TiN and AuAl₂, and in an earlier test by 38 in VN."}, "notes": ["The spectrum is that of independent particles, without local fields or spin–orbit coupling. The free electrons' damping isn't calculated, but taken as 0.1 eV. The transitions between bands are smeared by 0.1 eV, and their lifetimes, which would smooth peaks and dips, are left out.", "A reflectance is a flat surface's at normal incidence, and the colour is that of its mirror reflection in daylight. They and ε are means over polarisations. The film is free-standing and has that mean ε, and the sunlight is AM1.5G. The sphere is far smaller than the wavelength, and a value for a range is a mean over photon energy.", "The lowest plasmon is taken as the first energy at which ε₁ rises through zero with an ε₂ under 2, or under 5 if that zero is sharp. The strongest peak of energy loss can lie far higher. Over 8 eV ε₁ often grazes zero, so the plasmon can be many eV wide, and another zero could have counted. Its energy hasn't been tested against measurement.", "The remaining notes are on the crystal's structure and ground state.", "r²SCAN puts grey tin, the reference for Sn, about 0.1 eV per atom too far below white tin, the metal (against the real difference in Mehl et al., arXiv:2010.07168). So a metal's formation energy can be about 0.1 eV too high for each Sn atom, as our fit to measured intermetallics also finds, with a wide scatter. That changes its energy above the hull only where elemental Sn is a competing phase."], "structure": {"cell": {"a": 5.244, "c": 10.822}, "sites": [["Mg", "1a", 0, 0, 0], ["In", "2e", 0, 0.5, 0.5], ["In", "2h", 0.5, 0.5, 0.3194], ["In", "4i", 0, 0.5, 0.1437], ["Sn", "2g", 0, 0, 0.3094]], "relaxed_in": "r²SCAN", "starting_structure": "a calculated one from the Alexandria database"}, "values": {"unscreened_plasma_energy_of_free_electrons_eV": 6.25, "least_unscreened_plasma_energy_over_polarisations_eV": 5.83, "polarisation_of_plasmon_and_onset": "none, as they are those of the mean ε", "lowest_plasmon_eV": 11.41, "interband_onset_eV": null, "reflectance_percent": {"450 nm": 88, "550 nm": 87, "633 nm": 86, "650 nm": 87}, "permittivity_at_633_nm": {"ε1": -39, "ε2": 22}, "interband_ε2": {"0.5 eV": 249, "0.75 eV": 139, "1 eV": 82, "1.25 eV": 56, "1.5 eV": 40, "2 eV": 20, "3 eV": 5.3, "5 eV": 1.1}, "plasmonic_quality_−ε1/ε2_at_633_nm": 1.8, "colour_CIELAB": {"L*": 95, "a*": 0, "b*": 0, "C*": 1}, "sunlight_absorbed_by_an_opaque_piece_percent": 13, "daylight_through_a_10_nm_film_percent": 13, "width_of_hyperbolic_range_eV": 0.0, "absorption_of_a_small_sphere_in_water_um2_per_um3": {"400 to 700 nm": 4.4, "700 to 1350 nm": 1.2}, "mean_interband_ε2_from_800_to_2500_nm": 100}, "ground_state": {"method": "r²SCAN", "program": "dft", "energy_above_hull_meV_per_atom": 109, "magnetic_order": "none"}, "notes_on_the_results": {"notes": ["The free electrons' plasma energy is 6.25 eV (6.5 across c and 5.8 along c). With the transitions between bands, the lowest plasmon lies at 11.41 eV, where the mean ε₁ rises through zero and ε₂, with the free electrons' part, is 0.13.", "The mean ε₂ of the transitions between bands is already over 1 at 0.3 eV, the lowest energy that is looked at, so no onset is given. A clear window, in which it stays under 1 just above the plasmon, is looked for only where the plasmon lies under 5 eV.", "The absorption of a small sphere of it in water has no strong, clear peak between 0.5 and 5 eV, but rises to 97 μm² per μm³ by 5 eV. The sphere's plasmon needs ε₁ near −3.5 and a small ε₂."]}, "run_times": {"this_property": ["r²SCAN single point with independent-particle optics (11 atoms, 196 k-points, 98-point k-mesh for the optics, 155 bands, k·p interpolation between the k-points): 2.7 min on 4 vCPUs (Intel Xeon)."]}}